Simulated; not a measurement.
{"formula": "LiAcPd2Ge", "space_group": "I-4m2", "property": "band gap", "method": {"name": "HSE06, without phonons or spin–orbit coupling", "program": "dft", "known_error": "In our tests HSE06 closed several narrow gaps, of up to 0.3 eV, and an optical one of 0.75 eV. A zero can also be false where the real crystal has a lower symmetry."}, "structure": {"cell": {"a": 4.286, "c": 10.949}, "sites": [["Li", "2a", 0, 0, 0], ["Ac", "2c", 0, 0.5, 0.25], ["Pd", "4f", 0, 0.5, 0.6245], ["Ge", "2b", 0, 0, 0.5]], "relaxed_in": "r²SCAN", "starting_structure": "a calculated one from the Alexandria database"}, "values": {"band_gap_eV": 0.0, "band_gap_with_spin_orbit_eV": null}, "ground_state": {"method": "r²SCAN", "program": "dft", "energy_above_hull_meV_per_atom": 18, "band_gap_eV": 0.0, "band_gap_with_spin_orbit_eV": 0.0, "magnetic_order": "none"}, "notes_on_the_results": {"notes": ["HSE06 with spin–orbit coupling wasn't run, since so plain a metal would have no gap with it either."]}, "run_times": {"this_property": ["HSE06 single point with band energies (5 atoms, 147 k-points, bands at 9 k-points): 35 s on 16 vCPUs (Intel Xeon)."]}}